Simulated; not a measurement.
{"formula": "Y2RhIr", "space_group": "P4/mmm", "property": "orbital make-up of the electronic states", "method": {"name": "r²SCAN, with Löwdin's projections of the states", "program": "our DFT code", "known_error": "In our tests on 61 crystals, our DFT code and VASP agreed within 0.05 eV on a centre and 1 point on a share nine times in ten, but another choice of orbitals often changes a share by 10 to 60% of itself, and typically moves a centre by 0.1 eV, or by 0.3 for an early metal's d and 0.7 for a metal's p."}, "notes": ["Our DFT code projects the states on free atoms' orbitals, made orthogonal by Löwdin's method, and our own script averages over energy, so counts and shares are approximate.", "A shell's centre is the mean energy of the middle 80% of its filled states, over all its element's atoms, and its marks are the means around their 10% and 90% points. Its count includes its share of the bonds, so a formally empty shell has one too.", "Energies are from the Fermi level, and states are counted down to −12 eV, or −17 for Y 4d. A shell may have gaps between its marks, so its centre is a mean and needn't be a level. Weight in a distant band can pull a mark far out, and the centre too.", "Densities of states are of both spins, and are converged to about 5%, except beside narrow peaks and in dips. Those at the Fermi level are averaged over about 0.1 eV, so beside a steep edge they take in its tail.", "The rest of the states lies in shells that aren't named, such as most elements' outer s, or in no orbital, as between the atoms. Most metals' empty p shells aren't projected on, so their neighbours' counts and shares take in part of that weight.", "The d shell of Y is wide enough to take in part of the neighbours' states, so its weight in the filled states and at the Fermi level can be too high.", "These states are calculated without spin–orbit coupling, which would split Ir 5d."], "caution": "The crystal's structure or ground state is in some doubt; see the notes after the results.", "structure": {"cell": {"a": 3.419, "c": 6.825}, "sites": [["Y", "2g", 0, 0, 0.2512], ["Rh", "1c", 0.5, 0.5, 0], ["Ir", "1d", 0.5, 0.5, 0.5]], "relaxed_in": "r²SCAN", "starting_structure": "a calculated one from the Open Quantum Materials Database"}, "values": {"filled_shells": {"Y 4d": {"electrons_per_atom": 2.0, "centre_eV": -2.7, "lower_mark_eV": -4.2, "upper_mark_eV": -0.9}, "Rh 4d": {"electrons_per_atom": 8.5, "centre_eV": -2.39, "lower_mark_eV": -3.5, "upper_mark_eV": -1.4}, "Ir 5d": {"electrons_per_atom": 8.1, "centre_eV": -2.63, "lower_mark_eV": -3.8, "upper_mark_eV": -1.5}}, "states_at_the_fermi_level_per_eV_per_atom": 0.3, "mean_states_per_eV_per_atom_in_ranges_from_the_fermi_level": {"−1.5 to 0 eV": 0.47, "−0.3 to 0 eV": 0.28, "0 to 0.3 eV": 0.36, "0 to 1.5 eV": 0.58}, "shares_at_the_fermi_level_percent": {"Y 4d": 30, "Ir 5d": 29, "Rh 4d": 23, "the rest": 18}, "states_at_the_fermi_level_per_eV_per_atom_of_its_element": {"Y 4d": 0.18, "Rh 4d": 0.28, "Ir 5d": 0.35}}, "ground_state": {"method": "r²SCAN", "program": "our DFT code", "energy_above_hull_meV_per_atom": 16, "magnetic_order": "ferromagnetic"}, "notes_on_the_results": {"notes": ["Within 1.5 eV of the Fermi level the density of states, per eV and atom and averaged over about 0.1 eV, is highest (1.08) at the lower end of that range. Within 1.5 eV of the Fermi level it is lowest (0.23) at −0.05 eV.", "The remaining notes are on the crystal's structure and ground state.", "The crystal lies 16 meV per atom above another structure of this formula, one from the Materials Project in space group Fm-3m.", "DFT often gives a metal weak moments that the real one lacks, so this one's may not be real."]}, "run_times": {"this_property": ["Our DFT code, r²SCAN single point with density of states (4 atoms, 500 k-points, 3,610-point k-mesh for the density of states, spin-polarised): 74 s on 4 vCPUs (Intel Xeon).", "Our DFT code, r²SCAN single point with density of states (4 atoms, 2,048 k-points, 3,610-point k-mesh for the density of states, spin-polarised): 39 s on 16 vCPUs (Intel Xeon).", "Together these used 15 vCPU-minutes."]}}